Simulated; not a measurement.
{"formula": "HfCo3Al2", "space_group": "P-3m1", "property": "magnetocrystalline anisotropy and orbital moments", "method": {"name": "r²SCAN with spin–orbit coupling, in the projected form, by second variation, summed by tetrahedra, without the spins' canting", "program": "dft", "known_error": "On 20 ferromagnetic metals in our tests, given their measured structures and orders, it had the measured easy direction for 16 and the anisotropy constant within a factor of two for 10, but another order can reverse its sign. r²SCAN has no unique form for spins that can tilt. On 60 random magnets with small cells, in the DFT code but with smearing, older PAW data and coarser k-meshes, the spin–orbit part in its multicollinear form, which we trust less, differed from the projected form's by a median of 21%, and had the other sign for 6."}, "notes": ["In the calculated order, spins are opposed in 1/3 of the Co2–Co2 pairs at 2.90 Å and in 1/3 of the Co1–Co2 pairs at 2.93 Å. An element's sites are numbered as they come in the structure. The real crystal's pattern can be another.", "With so heavy an element, second variation can be a third off a self-consistent result.", "The anisotropy is for 0 K, and includes the dipolar energy. We haven't tested the orbital moments against measurements.", "The remaining notes are on the crystal's structure and ground state.", "r²SCAN puts the magnetic metals Cr, Fe and Co too low in energy beside many of their compounds, so one that has been made can seem unstable, most of all where that element is among its competing phases.", "r²SCAN can give a metal moments that are too large, or that the real one lacks, and can choose the wrong order."], "caution": "The crystal's structure or ground state is in some doubt; see the notes after the results.", "structure": {"cell": {"a": 4.181, "c": 10.267}, "sites": [["Hf", "2d", "1/3", "2/3", 0.1707], ["Co", "2c", 0, 0, 0.2593], ["Co", "2d", "1/3", "2/3", 0.4214], ["Co", "2d", "1/3", "2/3", 0.9154], ["Al", "1a", 0, 0, 0], ["Al", "1b", 0, 0, 0.5], ["Al", "2d", "1/3", "2/3", 0.659]], "relaxed_in": "r²SCAN", "starting_structure": "a calculated one from the Alexandria database"}, "values": {"anisotropy_constant_MJ_per_m3": 0.23, "anisotropy_energy_meV_per_magnetic_atom": 0.037, "easy_axis": "[0.50 1 −0.65]", "hard_axis": "[0.50 1 0.19]", "direction_is_clear_of_the_k_point_error": true, "orbital_moments_μB": {"spins along [0.50 1 −0.65]": {"Hf": -0.003, "Co1": 0.039, "Co2": 0.035, "Co3": 0.044}, "spins along a": {"Hf": -0.004, "Co1": 0.041, "Co2": 0.033, "Co3": 0.043}}}, "ground_state": {"method": "r²SCAN", "program": "dft", "energy_above_hull_meV_per_atom": 40, "magnetic_order": "antiferromagnetic", "kind_of_order_is_decided_in_this_method": false}, "notes_on_the_results": {"notes": ["Spin–orbit coupling is added to the collinear state by second variation. In r²SCAN the spin moments within atomic spheres are Co1 ±1.01, Co2 ±0.89, Co3 ±1.10 μB.", "The easiest direction is [0.50 1 −0.65]. Spins along a cost 0.0374 meV per magnetic atom more, and along [0.50 1 0.19], the hardest, 0.2089. The barrier between the first two is K = 0.231 MJ/m³, to within about 0.037 from the k-points and how they are summed. The order has less symmetry than the crystal, and this is for the domain whose spins are reversed by the shortest step along [110] and kept by that along a.", "In meV per magnetic atom, the energy along a less that along [0.50 1 −0.65] is made of +0.0332 from spin–orbit coupling in second variation with smearing, +0.0044 from removing the smearing and −0.0002 from the dipolar fields between the atoms (without a sample's shape). Half the change in each element's spin–orbit energy is Hf +0.0256, Co +0.0024, Al +0.0001. That splits what two elements cause together equally between them, and would add up to the first part if second order were exact.", "Orbital moments are means over a site's atoms, projected on orthogonalised (Löwdin) atomic orbitals, in second variation, and positive where parallel to the atom's spin.", "The dipolar part is summed over the spin density of the run without spin–orbit coupling. It leaves out each atom's field on itself, taking an atom to be all the points that lie nearest to it. With touching spheres as the atoms, it would be −0.0001 meV per magnetic atom, in place of −0.0002.", "In its projected form, r²SCAN sees the spin density only along the direction that is being tested, so a tilt of the spins away from that direction has no exchange field. Symmetry lets the spins cant when they lie along some of these directions. The projected form leaves out the energy of that canting, which can exceed the whole anisotropy, and reverse its sign.", "The finest k-mesh has 4,050 points. The directions' energies are summed on it by tetrahedra, which have no smearing but converge more slowly with the k-mesh. The density, the spin and orbital moments and the elements' shares have a Gaussian smearing of 0.1 eV. The PAW data and the cutoff, of 561 eV, are the defaults of the DFT code.", "The remaining notes are on the crystal's structure and ground state.", "In its magnetic order, a distortion strains the crystal by up to 2.0% and shifts atoms by up to 0.02 Å, which is averaged out in the structure that is given."]}, "run_times": {"this_property": ["r²SCAN single point (24 atoms, 150 k-points, spin-polarised): 66 s on 16 vCPUs (Intel Xeon).", "NumPy and SciPy, dipolar sum over the spin density: 23 s on 16 vCPUs (Intel Xeon).", "r²SCAN single point with force-theorem magnetic anisotropy, continued from the converged state, 2 runs (24 atoms, 150 k-points, spin-polarised): 18 min (1,200-point k-mesh for the non-self-consistent bands) and 30 min (4,050-point k-mesh for the non-self-consistent bands) on 16 vCPUs (Intel Xeon).", "Together these used 13 vCPU-hours."]}}